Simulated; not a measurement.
{"formula": "TaNbAu2", "space_group": "Cmm2", "property": "orbital make-up of the electronic states", "method": {"name": "r²SCAN, with Löwdin's projections of the states", "program": "our DFT code", "known_error": "In our tests on 61 crystals, our DFT code and VASP agreed within 0.05 eV on a centre and 1 point on a share nine times in ten, but another choice of orbitals often changes a share by 10 to 60% of itself, and typically moves a centre by 0.1 eV, or by 0.3 for an early metal's d and 0.7 for a metal's p."}, "notes": ["Our DFT code projects the states on free atoms' orbitals, made orthogonal by Löwdin's method, and our own script averages over energy, so counts and shares are approximate.", "A shell's centre is the mean energy of the middle 80% of its filled states, over all its element's atoms, and its marks are the means around their 10% and 90% points. Its count includes its share of the bonds, so a formally empty shell has one too.", "Energies are from the Fermi level, and states are counted down to −12 eV, or −17 for Ta 5d and Nb 4d. A shell may have gaps between its marks, so its centre is a mean and needn't be a level. Weight in a distant band can pull a mark far out, and the centre too.", "Densities of states are of both spins, and are converged to about 5%, except beside narrow peaks and in dips. Those at the Fermi level are averaged over about 0.1 eV, so beside a steep edge they take in its tail.", "The rest of the states lies in shells that aren't named, such as most elements' outer s, or in no orbital, as between the atoms. Most metals' empty p shells aren't projected on, so their neighbours' counts and shares take in part of that weight.", "These states are calculated without spin–orbit coupling, which would split Au 5d and Ta 5d."], "structure": {"cell": {"a": 3.754, "b": 4.295, "c": 8.754}, "sites": [["Ta", "2a", 0, 0, 0], ["Nb", "2b", 0, 0.5, 0.2558], ["Au", "2a", 0, 0, 0.5001], ["Au", "2b", 0, 0.5, 0.7596]], "relaxed_in": "r²SCAN", "starting_structure": "a calculated one from the Alexandria database"}, "values": {"filled_shells": {"Ta 5d": {"electrons_per_atom": 4.0, "centre_eV": -2.18, "lower_mark_eV": -5.4, "upper_mark_eV": -0.4}, "Nb 4d": {"electrons_per_atom": 4.3, "centre_eV": -2.11, "lower_mark_eV": -5.1, "upper_mark_eV": -0.4}, "Au 5d": {"electrons_per_atom": 9.6, "centre_eV": -4.99, "lower_mark_eV": -6.7, "upper_mark_eV": -2.9}}, "states_at_the_fermi_level_per_eV_per_atom": 0.65, "mean_states_per_eV_per_atom_in_ranges_from_the_fermi_level": {"−1.5 to 0 eV": 0.71, "−0.3 to 0 eV": 0.72, "0 to 0.3 eV": 0.61, "0 to 1.5 eV": 0.53}, "shares_at_the_fermi_level_percent": {"Nb 4d": 34, "Ta 5d": 31, "Au 5d": 9, "the rest": 26}, "states_at_the_fermi_level_per_eV_per_atom_of_its_element": {"Ta 5d": 0.79, "Nb 4d": 0.89, "Au 5d": 0.12}}, "ground_state": {"method": "r²SCAN", "program": "our DFT code", "energy_above_hull_meV_per_atom": 50, "magnetic_order": "none"}, "notes_on_the_results": {"notes": ["Within 1.5 eV of the Fermi level the density of states, per eV and atom and averaged over about 0.1 eV, is highest (0.97) at the lower end of that range. Within 1.5 eV of the Fermi level it is lowest (0.38) at +0.65 eV."]}, "run_times": {"this_property": ["Our DFT code, r²SCAN single point with density of states (4 atoms, 676 k-points, 4,232-point k-mesh for the density of states): 65 s on 4 vCPUs (AMD EPYC)."]}}